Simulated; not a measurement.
{"formula": "PdGeS3", "space_group": "C2/m", "property": "band gap under pressure", "method": {"name": "r²SCAN+rVV10, from cells of slightly less and more volume with the shape and atoms relaxed, at 0 K", "program": "dft", "known_error": "In our tests of r²SCAN on nine mostly stiff crystals without moments, the gap's dE/d ln V was on average 1.0 eV from the measured one and its dE/dP 7 meV per GPa, though a soft crystal's error per GPa can be many times that."}, "notes": ["Its molecules, chains or layers are only weakly bound to one another, so the modulus, and any slope per GPa, is rough.", "The remaining notes are on the crystal's structure and ground state.", "The gap in r²SCAN+rVV10 is typically 20 to 30% too narrow, by our tests."], "structure": {"cell": {"a": 14.185, "b": 3.462, "c": 9.102, "beta": 106.76}, "sites": [["Pd", "4i", 0.1137, 0, 0.4724], ["Ge", "4i", 0.4145, 0, 0.1917], ["S", "4i", 0.1289, 0, 0.9679], ["S", "4i", 0.3227, 0, 0.3543], ["S", "4i", 0.4221, 0, 0.7073]], "relaxed_in": "r²SCAN+rVV10", "starting_structure": "a calculated one from the Materials Project"}, "values": {"gap_slope_with_pressure_meV_per_GPa": -99.9, "gap_slope_with_log_volume_eV": 2.32, "least_direct_gap_slope_with_log_volume_eV": 2.17, "hydrostatic_bulk_modulus_GPa": 23.2}, "ground_state": {"method": "r²SCAN+rVV10", "program": "dft", "energy_above_hull_meV_per_atom": 0, "band_gap_eV": 1.33, "magnetic_order": "none"}, "notes_on_the_results": {"notes": ["With 2% less and more volume (steps of 0.02 in ln V), and the shape and atoms relaxed, the pressure changes by +0.52 and −0.41 GPa, which is a bulk modulus of 23.2 GPa. Each 1% of volume changes a by 0.47%, b by 0.06% and c by 0.48%, and the angles too.", "The r²SCAN+rVV10 gap changes by −47 meV when squeezed and by +46 meV when stretched, so dE/d ln V is 2.32 eV and dE/dP is −99.9 meV per GPa.", "The least direct gap changes by −43 meV when squeezed and by +43 meV when stretched, so its dE/d ln V is 2.17 eV and its dE/dP is −93.6 meV per GPa."]}, "run_times": {"this_property": ["r²SCAN+rVV10 relaxation in a fixed cell, 9 runs (10 atoms, 225 k-points): from 7 s (1 step) to 20 s (4 steps) on 16 vCPUs (AMD EPYC), summing to 2.0 min.", "r²SCAN+rVV10 single point with band energies, 3 runs (10 atoms, 60 k-points): from 6 s (bands at 61 k-points) to 26 s (bands at 54 k-points) on 16 vCPUs, summing to 42 s.", "Together these used 43 vCPU-minutes."]}}